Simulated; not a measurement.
{"formula": "K3Sm3ThSe8", "space_group": "R-3m", "property": "relaxed structure and formation energy", "method": {"name": "r²SCAN+rVV10", "program": "our DFT code"}, "notes": ["A learned potential took the relaxation's first steps, and DFT finished it. No distortion of lower symmetry was looked for, except any that an order of spins or orbitals brings, so the crystal may be unstable against one.", "The values with spin–orbit coupling rest on a further run, with no atom moved. All the others leave it out. In our tests on ThN and ThTe, the coupling raised the formation energy by 0.01 eV per atom in our DFT code, but by 0.06 and 0.03 in VASP.", "The hull is built from a list of measured and predicted phases of these elements, in the same method. Most of those were relaxed by a learned potential and then loosely by DFT, which in a few left the potential's cell as it was.", "A label such as Se1 counts that element's sites, in the structure's order.", "The formation energy is relative to bcc K, rhombohedral Sm, fcc Th and trigonal Se.", "Our list of phases has no other structure of this formula, so none was compared.", "Sm is calculated as trivalent, with its 4f electrons held in the core, so their moment and levels are left out. Its PAW file is pslibrary's, regenerated with an added f projector that was set by agreement with VASP.", "Holding 4f in the core leaves false steps in formation energy from one lanthanide to the next. The energy above the hull mostly cancels these steps. A frozen 4f shell overstates the lanthanides' contraction. In our r²SCAN tests against measured cells, insulators' volumes were typically 2% too large with Pr or Nd and 1 to 2% too small with Dy to Tm, against 0.5% too large with Y, La or Lu. Sm's empty 4f level may really lie below the conduction band, and narrow the gap.", "Thorium has no stable isotope, so this crystal is radioactive.", "In our tests on compounds of Th, Pa and U, spin–orbit coupling's change in the formation energy was up to 0.08 eV per atom more positive in VASP than in our DFT code.", "The gap in r²SCAN+rVV10 is usually too narrow, unless a real 4f level lies inside it.", "With spin–orbit coupling a gap in r²SCAN+rVV10 is usually too narrow, so it needn't be nearer the real one than the gap without.", "Its values with spin–orbit coupling are our DFT code's without it, plus the changes that VASP finds in r²SCAN, since our DFT code can't add it with our PAW files that hold 4f electrons in the core."], "structure": {"cell": {"a": 8.495, "c": 22.881}, "sites": [["K", "9d", 0.5, 0, 0.5], ["Sm", "9e", 0.5, 0, 0], ["Th", "3a", 0, 0, 0], ["Se", "6c", 0, 0, 0.2632], ["Se", "18h", 0.1662, 0.8338, 0.0696]], "relaxed_in": "r²SCAN+rVV10", "before_relaxation": {"source": "a calculated one from the Alexandria database", "space_group": "R-3m", "cell": {"a": 8.571, "c": 23.422}, "sites": [["K", "9d", 0.5, 0, 0.5], ["Sm", "9e", 0.5, 0, 0], ["Th", "3a", 0, 0, 0], ["Se", "6c", 0, 0, 0.2642], ["Se", "18h", 0.1656, 0.8344, 0.0681]]}}, "values": {"formation_energy_eV_per_atom": -2.023, "energy_above_hull_meV_per_atom": 24, "band_gap_eV": 2.31, "gap_is_direct": true, "least_direct_gap_eV": 2.31, "density_g_per_cm3": 4.99, "volume_Å3_per_atom": 31.78, "magnetic_order_without_4f_moments": "none", "formation_energy_with_spin_orbit_eV_per_atom": -2.011, "band_gap_with_spin_orbit_eV": 2.15, "least_direct_gap_with_spin_orbit_eV": 2.15, "dimensions_of_bonding": 3, "is_polar": false, "nearest_neighbours_Å": {"Th–Se": 2.92, "Sm–Se": 2.93, "K–Se": 3.3}, "neighbours": {"K": "6 Se (2 at 3.30 and 4 at 3.31 Å) [KSe₆ octahedron, angles 80 to 100°]", "Sm": "6 Se at 2.93 Å [SmSe₆ octahedron, angles 87 to 93°]", "Th": "6 Se at 2.92 Å [ThSe₆ octahedron, angles 87 to 93°]", "Se1": "3 Sm at 2.93 Å and 3 K at 3.30 Å", "Se2": "1 Th at 2.92 Å, 2 Sm at 2.93 Å and 2 K at 3.31 Å"}, "lowest_mixture_of_other_formulas": [{"formula": "KSmSe2", "space_group": "R-3m", "share_of_atoms": 0.8, "formation_energy_eV_per_atom": -2.05, "structure_is_from": "the Materials Project"}, {"formula": "ThSe2", "space_group": "Pnma", "share_of_atoms": 0.2, "formation_energy_eV_per_atom": -2.036, "structure_is_from": "the Materials Project"}], "energy_above_that_mixture_meV_per_atom": 24}, "notes_on_the_results": {"notes": ["Through its 6 Se, Sm shares edges with 4 Sm and 2 Th. Through its 6 Se, Th shares edges with 6 Sm. That count leaves out K.", "No moments survive from a start with parallel spins.", "The band gap is direct, at Γ.", "In VASP's r²SCAN, the gap with spin–orbit coupling is 2.20 eV, against 2.35 eV without it. Its band edges weren't searched for again with spin–orbit coupling, so its gap with that may be too wide."], "on_the_method": {"known_error": "On compounds with a large volume per atom in our tests, it missed measured formation enthalpies by 0.06 eV per atom and volumes by 1.7% on average. Its competing phases and elements may have used any of our builds. Put on one zero, their energies agreed within 0.13 meV per atom in nine of ten, but about one magnetic run in fifty ended in another state."}}, "run_times": {"relaxation_and_ground_state": ["The learned potential PET-OMat, first guess at the structure, which DFT may not use (15 atoms): 10 s on 4 vCPUs (AMD EPYC).", "Our DFT code, r²SCAN+rVV10 single point, 2 runs (15 atoms): 26 s (25 k-points, spin-polarised) and 30 s (108 k-points) on 4 vCPUs (Intel Xeon).", "Our DFT code, r²SCAN+rVV10 relaxation (15 atoms, 25 k-points, 5 steps): 9 s on 16 vCPUs (Intel Xeon).", "Our DFT code, r²SCAN+rVV10 single point with band energies (15 atoms, 25 k-points, bands at 35 k-points): 12 s on 16 vCPUs (Intel Xeon).", "Our DFT code, r²SCAN+rVV10 single point with band energies (15 atoms, 25 k-points, bands at 3 k-points): 23 s on 4 vCPUs (Intel Xeon)."]}}